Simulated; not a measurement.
{"formula": "SrPd2Ag3", "space_group": "P6/mmm", "property": "Bader charges", "method": {"name": "r²SCAN, with Bader's analysis of the density", "program": "our DFT code", "known_error": "In our tests on over 100 crystals, our DFT code's and VASP's mean charges of an element differed by 0.01 e in the median, and by about 0.3 e at most, in perchlorates, where our DFT code's match a calculation with all the electrons."}, "notes": ["A Bader charge is not an oxidation state: in a salt it's usually smaller, and in an alloy it also counts how the atoms share the space.", "Our own script averages the atoms' charges, and gives any maximum of the density on a bond between two like atoms of a non-metal or metalloid to those atoms.", "Electrons between the atoms, as in an electride, count as an atom's unless the density has a maximum there."], "structure": {"cell": {"a": 5.553, "c": 4.535}, "sites": [["Sr", "1a", 0, 0, 0], ["Pd", "2c", "1/3", "2/3", 0], ["Ag", "3g", 0.5, 0, 0.5]], "relaxed_in": "r²SCAN", "starting_structure": "a calculated one from the Materials Project"}, "values": {"mean_charges_e": {"Sr": 1.43, "Pd": -0.47, "Ag": -0.16}, "mean_basin_volumes_Å3": {"Sr": 19.2, "Pd": 20.4, "Ag": 20.4}}, "ground_state": {"method": "r²SCAN", "program": "our DFT code", "energy_above_hull_meV_per_atom": 8, "magnetic_order": "none"}, "notes_on_the_results": {"notes": ["The remaining notes are on the crystal's structure and ground state.", "The crystal lies 8 meV per atom above another structure of this formula, one from our own calculations in space group Amm2."]}, "run_times": {"this_property": ["Our DFT code, r²SCAN single point with Bader charges (6 atoms, 891 k-points): 11 s on 4 vCPUs (AMD EPYC)."]}}